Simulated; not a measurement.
{"formula": "Cu6Zn3Sn3Se4S8", "space_group": "Cm", "property": "point defect", "of": {"defect": "Se vacancy", "site": ["Se", "2a", 0.5495, 0, 0.0791]}, "method": {"name": "DD-RSH-CAM supercell at one k-point, with the atoms held where r²SCAN left them after a search in PBEsol, and corrected for its size", "program": "VASP 6.6.1, with our DFT code for the band gap and the permittivities, and pydefect 0.10.1 for the correction", "known_error": "Seven anion vacancies' levels were 0.2 eV from measured ones on average."}, "notes": ["The remaining notes are on the crystal's structure and ground state.", "r²SCAN puts Cu's and Ag's filled d levels too high, so such a compound's gap is typically 0.6 to 1.1 eV too narrow, and can close."], "caution": "Some of these results are doubtful; see the notes after them.", "structure": {"cell": {"a": 7.799, "b": 7.742, "c": 17.033, "beta": 103.3}, "sites": [["Cu", "4b", 0, 0.2345, 0], ["Cu", "4b", 0.1628, 0.2498, 0.3289], ["Cu", "4b", 0.3354, 0.2361, 0.6698], ["Zn", "2a", 0.1785, 0, 0.8422], ["Zn", "2a", 0.507, 0, 0.5133], ["Zn", "2a", 0.8412, 0, 0.1723], ["Sn", "2a", 0.0023, 0, 0.5086], ["Sn", "2a", 0.3323, 0, 0.1702], ["Sn", "2a", 0.6662, 0, 0.8401], ["Se", "2a", 0.2189, 0, 0.4168], ["Se", "2a", 0.5495, 0, 0.0791], ["Se", "2a", 0.695, 0, 0.4161], ["Se", "2a", 0.8852, 0, 0.7499], ["S", "2a", 0.0335, 0, 0.084], ["S", "2a", 0.3686, 0, 0.7529], ["S", "4b", 0.0493, 0.2551, 0.5973], ["S", "4b", 0.2141, 0.2437, 0.9275], ["S", "4b", 0.3772, 0.2565, 0.2578]], "relaxed_in": "r²SCAN", "starting_structure": "a calculated one from the Materials Project"}, "values": {"host_band_gap_eV": 1.23, "stable_charges": [0], "further_charges_may_be_stable": true, "transition_levels": []}, "ground_state": {"method": "r²SCAN", "program": "our DFT code", "energy_above_hull_meV_per_atom": 18, "magnetic_order": "none"}, "notes_on_the_results": {"notes": ["Those differ slightly, which adds to the error of any difference between the runs, and can by itself fail a check.", "Charges from +2 to 0 were calculated, in a supercell of 96 atoms whose images lie 11.0 Å apart. There, at one mean-value k-point, away from Γ, VASP relaxed eight defect structures with PBEsol, and then, with r²SCAN, the best at each charge that the defect held. A relaxation stops, often at its first step in the second functional, once it is predicted to gain under 4 meV more in the first or 8 meV in the second, and that gain is counted. One that runs out of steps may have up to 50 meV left. The size correction (after Kumagai and Oba) uses a static permittivity of 10.9 to 12.0 by axis, from our DFT code's perturbation theory with r²SCAN. That functional gives this crystal a direct gap of only 0.19 eV, so the permittivity is a rough one, from a coarse k-mesh that avoids the points of high symmetry. Of three sites it is on the one that is lowest at a charge of +2, by 0.04 and 0.05 eV in PBEsol. Its other charges were started only there, and on another site its levels may differ. Of the four sites that Se has, only three were calculated.", "VASP then ran DD-RSH-CAM on one of the defect's structures and on the perfect cell, with the atoms held. Those are the states that were stable in r²SCAN or might become so, and the hybrid hasn't tested any other charge. The valence-band top is the perfect cell's highest level, moved by r²SCAN's step from its k-point to the true top, and the gap of 1.2 eV is DD-RSH-CAM's by our DFT code. These values leave out spin–orbit coupling, which hardly changes the ground state's gap. DD-RSH-CAM's share of exact exchange falls from 100% at short range to 9% at long range, which is the inverse of the crystal's electronic permittivity, and is half way between at 0.4 Å. In our tests DD-RSH-CAM gives Cu₂O its measured gap, but makes those of CuCl, CuBr and CuI 0.5 to 0.8 eV too wide.", "The defect is neutral at every Fermi level, with no level found in the gap. No positive state was found to be stable in the gap. No negative state was found to be stable in the gap.", "Counting from the valence-band top, the study from r²SCAN's energies, in HSE06's gap of 0.9 eV, has no level in the gap.", "At a charge of 0, its 2 nearest Cu (at first 2.44 Å away) move about 0.4 Å outwards, its nearest Zn (at first 2.46 Å away) moves about 0.45 Å outwards, and its nearest Sn (at first 2.55 Å away) moves about 0.6 Å inwards.", "No run was made at a negative charge, since the search stops where PBEsol shows no level of the defect's own for more electrons, so such a state isn't ruled out.", "The remaining notes are on the crystal's structure and ground state.", "The ground state's band edges weren't searched for again with spin–orbit coupling, so its gap with that may be too wide."]}, "run_times": {"this_property": ["Our DFT code, r²SCAN DFPT permittivity and Born charges with their ground state (24 atoms, 80 k-points, further k-points of its own for the field's response): 6.5 min on 16 vCPUs (AMD EPYC).", "Our DFT code, RPA@r²SCAN dielectric matrix at one q-point with its ground state (24 atoms, 2 k-points, 2,088 empty bands, 100 eV screening cutoff): 1.9 min on 16 vCPUs (AMD EPYC).", "Our DFT code, DD-RSH-CAM single point (24 atoms, 48 k-points): 12 min on 32 vCPUs (AMD EPYC).", "Our DFT code, DD-RSH-CAM's screened stand-in single point with band energies (24 atoms, 48 k-points, bands at 1 k-point): 10 min on 32 vCPUs (AMD EPYC).", "Our DFT code, r²SCAN single point (24 atoms, 24 k-points): 33 s on 4 vCPUs (AMD EPYC).", "Our DFT code, HSE06 single point with band energies, 2 runs (24 atoms, 48 k-points): 6.8 min (bands at 1 k-point) and 8.6 min (bands at 5 k-points) on 32 vCPUs (AMD EPYC).", "Our DFT code, HSE06 single point (24 atoms, 48 k-points): 6.0 min on 32 vCPUs (AMD EPYC).", "Our DFT code, r²SCAN single point with band energies (24 atoms, 48 k-points, bands at 4 k-points): 16 s on 16 vCPUs (AMD EPYC).", "Our DFT code, r²SCAN DFPT permittivity and Born charges with their ground state (24 atoms, 18 k-points): 13 min on 16 vCPUs (AMD EPYC).", "Our DFT code, r²SCAN DFPT Γ-point phonons with their ground state (24 atoms, 18 k-points): 2.9 h on 16 vCPUs (AMD EPYC).", "pydefect, finite-size charge corrections, 5 runs: 2 to 3 s each on 4 vCPUs (AMD EPYC), summing to 12 s.", "Its runs, timed or not, include those on the perfect crystal, and the semilocal search for the defect's structures."]}}